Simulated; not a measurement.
{"formula": "Ca4Mn4O11", "space_group": "P2_1", "property": "refractive index and optical absorption", "method": {"name": "r²SCAN+U by independent particles, moved to HSE06's gap, without excitons, local fields, phonons or spin–orbit coupling", "program": "dft", "known_error": "We have no test on magnets, and in our tests on 54 other crystals with direct gaps over 1.2 eV, it missed the refractive index measured below the gap by 3% on average."}, "notes": ["In a magnet one shift for all transitions is crude, and those within an ion's own shell, which colour many such crystals, are missing.", "The onsets share the error of HSE06's gap. In our tests on 44 magnetic insulators of 3d metals, HSE06 missed the measured gap, mostly an edge of absorption, by 0.7 eV on average, and was usually too wide.", "The remaining notes are on the crystal's structure and ground state.", "In our tests on oxides, the gap in r²SCAN with a U missed measured ones by 0.5 eV on average, and was about as often too wide as too narrow.", "r²SCAN+U can choose the wrong magnetic order, or give one to a crystal that really has none."], "caution": "The crystal's structure or ground state is in some doubt; see the notes after the results.", "values": {"refractive_index_at_long_wavelengths": 2.38, "electronic_permittivity": 5.66, "refractive_index_at_589_nm": 2.6, "refractive_index_at_589_nm_by_polarisation": {"along a": 2.54, "along c": 2.61, "along b": 2.65}, "birefringence_at_long_wavelengths": 0.049, "birefringence_at_589_nm": 0.114, "abbe_number": null, "onset_of_direct_absorption_at_1_per_μm_eV": 2.58, "onset_above_band_gap_eV": 0.11, "onset_of_direct_absorption_at_10_per_μm_eV": 2.88, "direct_absorption_at_589_nm_per_μm": 0, "efficiency_of_an_ideal_solar_cell_0.5_μm_thick_by_direct_absorption_percent": 10.8}, "structure": {"cell": {"a": 7.435, "b": 5.37, "c": 10.609, "beta": 90.21}, "sites": [["Ca", "2a", 0.0009, 0, 0.382], ["Ca", "2a", 0.0131, 0.4794, 0.115], ["Ca", "2a", 0.4886, 0.391, 0.1223], ["Ca", "2a", 0.4903, 0.9349, 0.3827], ["Mn", "2a", 0.2464, 0.9421, 0.1272], ["Mn", "2a", 0.2467, 0.4564, 0.3695], ["Mn", "2a", 0.2493, 0.4577, 0.8751], ["Mn", "2a", 0.2494, 0.9471, 0.6211], ["O", "2a", 0.0039, 0.938, 0.6654], ["O", "2a", 0.0048, 0.4226, 0.8338], ["O", "2a", 0.2112, 0.7449, 0.9867], ["O", "2a", 0.2144, 0.7333, 0.4702], ["O", "2a", 0.2179, 0.2235, 0.0136], ["O", "2a", 0.2187, 0.2476, 0.5235], ["O", "2a", 0.2832, 0.1606, 0.2687], ["O", "2a", 0.2832, 0.6497, 0.2244], ["O", "2a", 0.293, 0.6714, 0.7342], ["O", "2a", 0.4996, 0.9857, 0.6017], ["O", "2a", 0.5004, 0.4376, 0.9029]], "relaxed_in": "r²SCAN+U (U = 1.7 eV on Mn)", "starting_structure": "a calculated one from the Materials Project"}, "ground_state": {"method": "r²SCAN+U", "program": "dft", "energy_above_hull_meV_per_atom": 52, "magnetic_order": "antiferromagnetic"}, "notes_on_the_results": {"notes": ["Every transition is moved up by 1.10 eV, which makes the least direct gap 2.52 eV, as in HSE06. The band gap in HSE06 is 2.47 eV, and without phonons nothing is absorbed between the two.", "The transition across r²SCAN+U's least direct gap, at Γ, is weak: its Kane energy 2|p|²/m is 0.06 eV, as a mean over polarisations. The first transition at that point whose mean Kane energy is 1 eV or more lies 2.50 eV higher.", "The polarisations' onsets lie close together: their spread, from where one reaches 1 per μm to where all do, is 0.04 eV.", "Up to 10 eV, the mean ε₂, smoothed by 0.1 eV, has peaks of 8.0 at 3.6 eV, 5.3 at 5.3 eV and 5.7 at 6.5 eV.", "The mean index rises by 0.3165 from 656 to 486 nm, for an Abbe number of 5.1, which doesn't count, since the crystal absorbs at or near those wavelengths.", "Sunlight (AM1.5G) offers 6.6 mA/cm² above the band gap of 2.47 eV, of which a film 500 nm thick on a mirror, with no reflection at its front, absorbs 5.4. With only the radiative loss of a perfect absorber with that gap, a film's efficiency would be 10.8%.", "The remaining notes are on the crystal's structure and ground state.", "In rougher runs, whose k-points may differ, another magnetic order lies only 1.0 meV per Mn below the one that is given, and has a gap in r²SCAN+U that is about 0.7 eV narrower."]}, "run_times": {"this_property": ["HSE06 single point with band energies (38 atoms, 18 k-points, bands at 10 k-points, spin-polarised): 2.4 min on 16 vCPUs (AMD EPYC).", "r²SCAN+U single point with independent-particle optics (38 atoms, 96 k-points, 48-point k-mesh for the optics, 345 bands, k·p interpolation between the k-points, spin-polarised): 9.0 min on 16 vCPUs (Intel Xeon).", "r²SCAN+U single point with independent-particle optics (38 atoms, 96 k-points, 1 k-point for the optics, 127 empty bands, spin-polarised): 5.2 min on 16 vCPUs (AMD EPYC).", "Together these used 4.4 vCPU-hours."]}}